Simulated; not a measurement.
{"material": "amorphous SiO₂/largely crystalline HfO₂ with an oxide layer of 50% Hg and 50% Sc", "family": "dipole layers between amorphous silica and largely crystalline hafnia", "design": {"dopant": "Sc", "codopant": "Hg", "share": 50}, "added_cations_1e14_per_cm2": {"Hg": 3.63, "Sc": 3.63}, "method": "Learned potentials made this structure. NEP89 quenched the two films, and PET-MAD relaxed them, and then, with every mass set to 25 u, melted the middle of the stack at 5000 K, held it at 3200 K for 4.5 ps, cooled it to 1400 K in 9 ps and then to 100 K, and relaxed it. r²SCAN at 500 eV (PAW, Γ point, dipole correction) then relaxed it for up to 12 steps, towards 0.12 eV/Å. Atoms tagged 0 stayed where the potentials put them, and those tagged 2 moved as one body. The undoped stacks' and crystalline oxides' values were calculated beforehand in the DFT code, with the same PAW files. A threshold shift is the vacuum step of a blank, which is the same stack with a layer of HfO₂, less this stack's.", "check_against_measurements": "This method missed its check: for six elements, differences between mean shifts were 0.32 V off, where 0.25 was allowed and predicting no change gives 0.44. That supports a large change's direction, and not its size. The other quantities are unchecked. No measured shift was compared for Hg. Measured with Sc alone, in other stacks: −0.05 V for a whole film of its oxide, with fixed charge taken out (Adachi et al., ECS Transactions 11(4), 157, 2007).", "limits": "There is no silicon channel, gate metal or fixed charge, and the layer was put at the interface by hand. The potentials have no explicit long-range electrostatics. PET-MAD's energies favour large dipoles more than r²SCAN's do, so it probably exaggerates differences between layers. The slab's free faces can set its gap. The melt's height is fixed by an assumed volume for each oxide, which the added thickness mostly repeats.", "note": "This is one small glass. Its step scatters from glass to glass by 0.6 to 1.2 V, depending on the layer, so only the mean of many is a prediction. A state's shares are as the DFT code divides it among the atoms, and another division would give other shares.", "zero_of_the_shifts": "The blank only adds HfO₂ to HfO₂, which should shift nothing, yet its vacuum step lies 0.26 ± 0.05 V from that of the stack with no layer, for an unknown cause. So the zero of these shifts is unsure by about that much, and those from the blank were mostly more negative than the measured ones.", "r2SCAN": {"vacuum_step_hafnia_less_silica_eV": -0.72, "slab_gap_eV": 2.681, "highest_filled_state_shares": {"Si": 0.0, "O": 0.95, "Hf": 0.05, "Sc": 0.0, "Hg": 0.0}, "lowest_empty_state_shares": {"Si": 0.02, "O": 0.48, "Hf": 0.03, "Sc": 0.04, "Hg": 0.43}, "threshold_shift_V": -0.806, "largest_force_left_eV_per_angstrom": 0.091, "dopants": {"Hg": {"effective_coordination_number": 2.04, "oxygen_bond_angstrom": 2.011, "share_of_its_oxygens_on_Si": 0.38, "share_of_its_oxygens_on_Hf": 0.62}, "Sc": {"effective_coordination_number": 4.98, "oxygen_bond_angstrom": 2.062, "share_of_its_oxygens_on_Si": 0.16, "share_of_its_oxygens_on_Hf": 0.89}}, "Si_O_Si_bridges": 44, "oxygens_on_one_Si": 8, "O_O_bonds": 0}, "structure_from_the_learned_potentials": {"cell_angstrom": [10.5, 10.5, 29.0], "elements": "Si Si O O Si O Si O Si Si O O O O O O Si O O Si O O Si O O O O O Si O O O O Si O O Si Si O O Si O Si Si O O Si Si O O O O O O Si O O O O O O O Si O O Si O Si Si O O Si O O O Hf Hf O Hf Hf O Hf Hf O O O O O O Hf O O O O O O O O O Hf Hf O O O Hf Hf O O O Hf O O O O Hf O Hf O O Hf Hf O Hf Hf Hf Hf O O O O O Hf O Hf O O O O O Hf O O O Hf O O O O Sc O Sc Hg Hg O O Hg O O O Hg Sc Sc", "tags": "101011110001111000100001101100000001100111100011101010011100011000010001112212221112122122111221222121121112122221211122121121211122221121211122111111111111111111", "positions_angstrom": [[0.591, 3.398, 13.607], [3.743, 7.962, 6.231], [6.167, 5.104, 13.142], [6.683, 7.696, 8.126], [9.874, 4.711, 11.114], [1.248, 7.84, 9.537], [6.238, 8.42, 11.328], [2.726, 5.632, 9.308], [7.82, 4.75, 7.284], [2.595, 2.684, 7.56], [5.491, 1.182, 6.397], [1.831, 10.109, 12.628], [6.33, 2.831, 11.697], [6.337, 6.977, 10.516], [6.144, 9.698, 10.301], [7.615, 5.301, 8.802], [2.109, 6.927, 8.54], [10.08, 1.79, 8.397], [8.336, 4.526, 11.604], [6.416, 6.373, 9.01], [4.412, 10.348, 8.359], [3.906, 3.559, 7.879], [4.159, 0.345, 6.823], [7.531, 8.577, 12.349], [4.241, 9.974, 14.709], [9.396, 4.462, 7.12], [3.814, 2.987, 12.602], [4.49, 1.258, 10.679], [6.806, 7.455, 6.514], [1.114, 6.364, 7.408], [6.284, 1.548, 8.894], [2.072, 2.208, 8.996], [2.573, 7.153, 5.379], [4.028, 4.717, 9.0], [5.128, 5.672, 8.347], [10.5, 3.482, 10.262], [10.128, 7.621, 9.585], [6.64, 1.864, 7.328], [7.368, 5.939, 6.258], [0.584, 1.95, 12.939], [8.55, 2.396, 14.999], [1.934, 3.757, 14.43], [9.17, 8.746, 12.308], [9.496, 8.738, 6.586], [3.752, 9.564, 5.931], [1.523, 3.654, 6.887], [0.589, 0.505, 12.188], [0.566, 2.111, 9.608], [4.468, 4.022, 10.369], [0.493, 5.216, 5.191], [7.747, 3.114, 13.802], [6.892, 3.44, 7.051], [9.673, 10.279, 12.566], [9.544, 8.254, 8.147], [1.056, 6.641, 5.816], [9.988, 6.065, 10.19], [9.494, 8.519, 10.735], [0.585, 0.868, 10.617], [3.296, 7.754, 7.795], [2.926, 1.389, 6.67], [8.011, 1.134, 6.931], [9.951, 7.818, 13.392], [4.758, 2.734, 11.316], [10.473, 7.84, 5.634], [5.292, 7.533, 5.898], [9.605, 1.288, 6.903], [10.063, 10.273, 6.521], [5.344, 0.408, 9.577], [0.107, 3.94, 6.183], [7.954, 8.522, 6.044], [10.096, 2.412, 5.794], [7.135, 3.959, 12.544], [3.27, 2.211, 19.663], [8.084, 7.285, 18.689], [1.868, 4.144, 21.992], [8.587, 0.643, 23.374], [5.016, 0.11, 16.359], [4.586, 7.648, 21.799], [3.34, 0.645, 23.384], [6.001, 2.394, 22.273], [5.477, 4.159, 18.132], [1.748, 6.102, 18.534], [9.98, 0.743, 19.606], [9.838, 4.147, 21.788], [0.473, 2.435, 20.182], [9.837, 0.646, 21.792], [4.636, 2.398, 23.75], [5.743, 9.32, 20.151], [4.586, 0.648, 21.796], [0.754, 5.895, 22.274], [2.031, 6.174, 16.278], [1.133, 8.864, 15.77], [0.512, 0.394, 17.95], [9.835, 7.646, 21.789], [1.867, 7.647, 21.994], [6.064, 0.669, 18.261], [9.885, 2.397, 23.748], [7.445, 9.396, 23.798], [7.444, 5.891, 23.803], [4.304, 7.691, 19.733], [6.001, 9.395, 22.276], [5.363, 2.038, 16.128], [8.567, 2.111, 19.179], [2.194, 2.395, 23.809], [9.704, 7.859, 19.693], [6.856, 2.605, 18.255], [2.688, 4.29, 17.933], [2.195, 9.396, 23.808], [0.604, 9.424, 20.144], [3.339, 7.645, 23.386], [7.116, 0.645, 21.982], [4.586, 4.152, 21.798], [1.866, 0.645, 21.996], [5.558, 7.662, 18.107], [0.754, 2.394, 22.277], [5.795, 2.478, 20.089], [0.911, 7.177, 14.734], [7.21, 5.788, 16.263], [9.886, 9.391, 23.748], [8.59, 7.641, 23.375], [6.596, 5.911, 18.358], [7.443, 2.392, 23.797], [4.424, 0.63, 19.655], [1.848, 9.418, 18.346], [0.753, 9.394, 22.277], [1.492, 4.336, 16.302], [7.117, 4.145, 21.983], [3.16, 5.858, 19.964], [8.645, 9.657, 19.475], [3.54, 0.011, 17.69], [7.113, 7.643, 21.99], [3.339, 4.145, 23.385], [9.885, 5.892, 23.745], [8.589, 4.142, 23.373], [0.285, 5.924, 20.068], [3.19, 9.493, 19.951], [4.636, 5.896, 23.76], [8.594, 0.818, 14.951], [2.193, 5.896, 23.805], [4.099, 3.98, 19.641], [10.273, 5.671, 15.391], [8.067, 4.515, 18.578], [4.638, 9.397, 23.754], [5.999, 5.892, 22.281], [8.014, 2.948, 16.436], [2.651, 7.132, 13.627], [4.886, 8.362, 12.187], [5.732, 5.967, 20.162], [8.932, 4.798, 16.578], [0.455, 7.761, 18.181], [9.778, 3.943, 19.672], [4.587, 2.573, 14.381], [7.072, 7.716, 15.695], [10.052, 3.159, 14.943], [0.215, 4.597, 12.556], [4.324, 5.95, 13.238], [0.099, 4.506, 17.778], [6.792, 9.572, 16.425], [2.948, 7.676, 18.214], [10.15, 10.186, 15.474], [3.367, 9.079, 13.232], [6.968, 9.181, 18.553]]}, "structure_after_r2SCAN": {"cell_angstrom": [10.5, 10.5, 29.0], "elements": "Si Si O O Si O Si O Si Si O O O O O O Si O O Si O O Si O O O O O Si O O O O Si O O Si Si O O Si O Si Si O O Si Si O O O O O O Si O O O O O O O Si O O Si O Si Si O O Si O O O Hf Hf O Hf Hf O Hf Hf O O O O O O Hf O O O O O O O O O Hf Hf O O O Hf Hf O O O Hf O O O O Hf O Hf O O Hf Hf O Hf Hf Hf Hf O O O O O Hf O Hf O O O O O Hf O O O Hf O O O O Sc O Sc Hg Hg O O Hg O O O Hg Sc Sc", "tags": "101011110001111000100001101100000001100111100011101010011100011000010001112212221112122122111221222121121112122221211122121121211122221121211122111111111111111111", "positions_angstrom": [[0.508, 3.583, 13.633], [3.743, 7.962, 6.231], [6.004, 5.262, 12.959], [6.683, 7.696, 8.126], [9.766, 4.786, 11.056], [1.258, 7.851, 9.535], [6.224, 8.462, 11.299], [2.727, 5.633, 9.31], [7.82, 4.75, 7.284], [2.595, 2.684, 7.56], [5.491, 1.182, 6.397], [1.694, 10.224, 12.653], [6.214, 2.846, 11.833], [6.297, 7.007, 10.506], [6.163, 9.71, 10.247], [7.615, 5.301, 8.802], [2.109, 6.927, 8.54], [10.08, 1.79, 8.397], [8.204, 4.572, 11.462], [6.416, 6.373, 9.01], [4.412, 10.348, 8.359], [3.906, 3.559, 7.879], [4.159, 0.345, 6.823], [7.527, 8.646, 12.281], [4.131, 10.412, 14.606], [9.396, 4.462, 7.12], [3.579, 2.952, 12.476], [4.481, 1.24, 10.681], [6.806, 7.455, 6.514], [1.114, 6.364, 7.408], [6.284, 1.548, 8.894], [2.072, 2.208, 8.996], [2.573, 7.153, 5.379], [4.028, 4.717, 9.0], [5.128, 5.672, 8.347], [10.459, 3.62, 10.155], [10.13, 7.702, 9.599], [6.64, 1.864, 7.328], [7.368, 5.939, 6.258], [0.52, 2.078, 13.093], [8.447, 2.777, 15.038], [1.826, 4.06, 14.442], [9.143, 8.916, 12.254], [9.496, 8.738, 6.586], [3.752, 9.564, 5.931], [1.523, 3.654, 6.887], [0.484, 0.681, 12.256], [0.548, 2.214, 9.597], [4.503, 4.008, 10.339], [0.493, 5.216, 5.191], [7.731, 3.47, 13.786], [6.892, 3.44, 7.051], [9.537, 10.476, 12.557], [9.544, 8.254, 8.147], [1.056, 6.641, 5.816], [9.899, 6.18, 10.21], [9.557, 8.699, 10.701], [0.527, 1.072, 10.701], [3.296, 7.754, 7.795], [2.926, 1.389, 6.67], [8.011, 1.134, 6.931], [9.944, 8.025, 13.327], [4.679, 2.731, 11.319], [10.473, 7.84, 5.634], [5.292, 7.533, 5.898], [9.605, 1.288, 6.903], [10.063, 10.273, 6.521], [5.34, 0.416, 9.57], [0.107, 3.94, 6.183], [7.954, 8.522, 6.044], [10.096, 2.412, 5.794], [7.018, 4.106, 12.482], [2.978, 2.736, 19.631], [7.772, 7.821, 18.638], [1.548, 4.706, 21.899], [8.267, 1.204, 23.281], [4.77, 0.625, 16.304], [4.266, 8.21, 21.706], [3.021, 1.207, 23.291], [5.682, 2.956, 22.18], [5.165, 4.715, 18.024], [1.441, 6.602, 18.458], [9.69, 1.293, 19.504], [9.518, 4.709, 21.695], [0.159, 2.988, 20.086], [9.517, 1.207, 21.699], [4.317, 2.96, 23.657], [5.435, 9.866, 20.069], [4.266, 1.21, 21.703], [0.434, 6.457, 22.181], [1.855, 6.538, 16.258], [1.019, 9.26, 15.734], [0.223, 0.92, 17.839], [9.516, 8.208, 21.696], [1.547, 8.208, 21.901], [5.772, 1.199, 18.193], [9.565, 2.959, 23.655], [7.125, 9.958, 23.705], [7.124, 6.452, 23.71], [3.997, 8.228, 19.638], [5.682, 9.957, 22.183], [5.123, 2.564, 16.103], [8.266, 2.649, 19.087], [1.874, 2.957, 23.716], [9.41, 8.401, 19.601], [6.547, 3.15, 18.163], [2.354, 4.726, 17.949], [1.875, 9.957, 23.715], [0.311, 9.967, 20.04], [3.019, 8.207, 23.292], [6.796, 1.206, 21.889], [4.267, 4.714, 21.705], [1.546, 1.207, 21.902], [5.245, 8.211, 18.001], [0.434, 2.956, 22.184], [5.501, 3.048, 19.985], [0.862, 7.55, 14.723], [6.956, 6.334, 16.148], [9.566, 9.953, 23.655], [8.27, 8.203, 23.282], [6.283, 6.457, 18.255], [7.123, 2.954, 23.704], [4.119, 1.162, 19.571], [1.554, 9.932, 18.247], [0.433, 9.956, 22.184], [1.214, 4.709, 16.285], [6.797, 4.707, 21.89], [2.861, 6.396, 19.878], [8.366, 10.202, 19.382], [3.249, 0.533, 17.575], [6.793, 8.204, 21.897], [3.019, 4.706, 23.292], [9.565, 6.454, 23.652], [8.27, 4.704, 23.28], [-0.024, 6.474, 19.984], [2.888, 10.034, 19.851], [4.316, 6.457, 23.667], [8.444, 1.199, 15.018], [1.873, 6.457, 23.712], [3.797, 4.513, 19.558], [10.133, 6.044, 15.314], [7.75, 5.052, 18.459], [4.318, 9.959, 23.661], [5.679, 6.454, 22.188], [7.832, 3.433, 16.389], [2.648, 7.462, 13.674], [4.888, 8.496, 12.189], [5.438, 6.524, 20.06], [8.666, 5.328, 16.49], [0.137, 8.272, 18.07], [9.442, 4.483, 19.592], [4.335, 2.915, 14.31], [6.843, 8.276, 15.668], [9.992, 3.452, 14.994], [0.074, 4.671, 12.503], [4.258, 6.232, 13.248], [-0.202, 5.021, 17.723], [6.546, 10.116, 16.376], [2.63, 8.194, 18.135], [9.999, 10.538, 15.457], [3.369, 9.382, 13.17], [6.682, 9.724, 18.498]]}, "run_times": ["melt and quench of 2 cells with the learned potential PET-MAD, 64 runs (162 atoms): 2,800 to 8,957 s each on 4 vCPUs (AMD EPYC, Intel Xeon).", "r²SCAN relaxation, 122 runs (162 atoms): 133 to 1,452 s each on 16 vCPUs (AMD EPYC, Intel Xeon).", "HSE06 single point, 2 runs (162 atoms): 422 to 810 s each on 16 vCPUs (AMD EPYC, Intel Xeon)."]}